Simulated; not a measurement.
{"formula": "YCoAl2", "space_group": "Cmmm", "property": "orbital make-up of the electronic states", "method": {"name": "r²SCAN, with Löwdin's projections of the states", "program": "our DFT code", "known_error": "In our tests on 61 crystals, our DFT code and VASP agreed within 0.05 eV on a centre and 1 point on a share nine times in ten, but another choice of orbitals often changes a share by 10 to 60% of itself, and typically moves a centre by 0.1 eV, or by 0.3 for an early metal's d and 0.7 for a metal's p."}, "notes": ["Our DFT code projects the states on free atoms' orbitals, made orthogonal by Löwdin's method, and our own script averages over energy, so counts and shares are approximate.", "A shell's centre is the mean energy of the middle 80% of its filled states, over all its element's atoms, and its marks are the means around their 10% and 90% points. Its count includes its share of the bonds, so a formally empty shell has one too.", "Energies are from the Fermi level, and states are counted down to −12 eV, or −17 for Y 4d and Al 3p. A shell may have gaps between its marks, so its centre is a mean and needn't be a level. Weight in a distant band can pull a mark far out, and the centre too.", "Densities of states are of both spins, and are converged to about 5%, except beside narrow peaks and in dips. Those at the Fermi level are averaged over about 0.1 eV, so beside a steep edge they take in its tail.", "The rest of the states lies in shells that aren't named, such as most elements' outer s, or in no orbital, as between the atoms. Most metals' empty p shells aren't projected on, so their neighbours' counts and shares take in part of that weight.", "The d shell of Y is wide enough to take in part of the neighbours' states, so its weight in the filled states and at the Fermi level can be too high.", "The remaining notes are on the crystal's structure and ground state.", "r²SCAN puts the magnetic metals Cr, Fe and Co too low in energy beside many of their compounds, so one that has been made can seem unstable, most of all where that element is among its competing phases.", "r²SCAN can give a metal moments that are too large, or that the real one lacks, and can choose the wrong order."], "values": {"filled_shells": {"Y 4d": {"electrons_per_atom": 2.1, "centre_eV": -2.14, "lower_mark_eV": -5.4, "upper_mark_eV": -0.5}, "Co 3d": {"electrons_per_atom": 8.0, "centre_eV": -1.88, "lower_mark_eV": -3.2, "upper_mark_eV": -0.8}, "Al 3p": {"electrons_per_atom": 2.3, "centre_eV": -2.74, "lower_mark_eV": -6.3, "upper_mark_eV": -0.8}}, "states_at_the_fermi_level_per_eV_per_atom": 0.39, "mean_states_per_eV_per_atom_in_ranges_from_the_fermi_level": {"−1.5 to 0 eV": 0.99, "−0.3 to 0 eV": 0.3, "0 to 0.3 eV": 0.65, "0 to 1.5 eV": 0.58}, "shares_at_the_fermi_level_percent": {"Co 3d": 34, "Y 4d": 31, "Al 3p": 30, "the rest": 5}, "states_at_the_fermi_level_per_eV_per_atom_of_its_element": {"Y 4d": 0.48, "Co 3d": 0.53, "Al 3p": 0.23}}, "structure": {"cell": {"a": 4.142, "b": 18.084, "c": 3.934}, "sites": [["Y", "4i", 0, 0.3573, 0], ["Co", "4j", 0, 0.0734, 0.5], ["Al", "2a", 0, 0, 0], ["Al", "2c", 0.5, 0, 0.5], ["Al", "4j", 0, 0.2081, 0.5]], "relaxed_in": "r²SCAN", "starting_structure": "a calculated one from the Open Quantum Materials Database"}, "ground_state": {"method": "r²SCAN", "program": "our DFT code", "energy_above_hull_meV_per_atom": 69, "magnetic_order": "antiferromagnetic"}, "notes_on_the_results": {"notes": ["Within 1.5 eV of the Fermi level the density of states, per eV and atom and averaged over about 0.1 eV, is highest (2.04) at −1.20 eV. It stays above half of that from −1.73 to −0.83 eV, which reaches beyond those 1.5 eV. Within 1.5 eV of the Fermi level it is lowest (0.29) at −0.15 eV.", "The remaining notes are on the crystal's structure and ground state.", "Another structure of this formula, one from the Materials Project in space group Cmcm, lies 54 meV per atom below the crystal."]}, "run_times": {"this_property": ["Our DFT code, r²SCAN single point with density of states (16 atoms, 196 k-points, 1,152-point k-mesh for the density of states, spin-polarised): 2.4 min on 16 vCPUs (Intel Xeon)."]}}